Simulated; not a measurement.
{"formula": "Sr2GaAlS5", "space_group": "Cmc2_1", "property": "orbital make-up of the electronic states", "method": {"name": "r²SCAN, with Löwdin's projections of the states", "program": "our DFT code", "known_error": "In our tests on 61 crystals, our DFT code and VASP agreed within 0.05 eV on a centre and 1 point on a share nine times in ten, but another choice of orbitals often changes a share by 10 to 60% of itself, and typically moves a centre by 0.1 eV, or by 0.3 for an early metal's d and 0.7 for a metal's p."}, "notes": ["Our DFT code projects the states on free atoms' orbitals, made orthogonal by Löwdin's method, and our own script averages over energy, so counts and shares are approximate.", "A shell's centre is the mean energy of the middle 80% of its filled states, over all its element's atoms, and its marks are the means around their 10% and 90% points. Its count includes its share of the bonds, so a formally empty shell has one too.", "Energies are from the valence-band top, and states are counted down to −17 eV. A shell may have gaps between its marks, so its centre is a mean and needn't be a level. Weight in a distant band can pull a mark far out, and the centre too.", "The shares of the highest filled and the lowest empty state are means over any states that are degenerate with them. Those within 0.3 eV can differ, since a flatter band nearby can outweigh that state.", "The rest of the states lies in shells that aren't named, such as most elements' outer s, or in no orbital, as between the atoms. Most metals' empty p shells aren't projected on, so their neighbours' counts and shares take in part of that weight.", "The empty d shell of Sr is projected on for the shares, and not for the counts.", "The d shell of Sr is wide enough to take in part of the neighbours' states, so its weight in the filled states can be too high.", "The remaining notes are on the crystal's structure and ground state.", "The gap in r²SCAN is typically 20 to 30% too narrow, by our tests."], "values": {"filled_shells": {"Ga 4s": {"electrons_per_atom": 0.9, "centre_eV": -7.48, "lower_mark_eV": -13.2, "upper_mark_eV": -4.4}, "Ga 4p": {"electrons_per_atom": 1.7, "centre_eV": null, "lower_mark_eV": null, "upper_mark_eV": -1.8}, "Al 3p": {"electrons_per_atom": 1.6, "centre_eV": null, "lower_mark_eV": null, "upper_mark_eV": -1.9}, "S 3p": {"electrons_per_atom": 5.0, "centre_eV": -1.96, "lower_mark_eV": -4.5, "upper_mark_eV": -0.6}}, "shares_within_0.3_eV_of_the_valence_band_top_percent": {"S 3p": 93, "Sr 4d": 4, "Ga 4p": 1, "the rest": 2}, "shares_within_0.3_eV_of_the_conduction_band_bottom_percent": {"Ga 4s": 23, "S 3p": 15, "Sr 4d": 12, "Ga 4p": 8, "Al 3p": 7, "the rest": 35}, "shares_of_the_highest_filled_state_percent": {"S 3p": 96, "Sr 4d": 2, "the rest": 2}, "shares_of_the_lowest_empty_state_percent": {"Ga 4s": 29, "S 3p": 15, "Sr 4d": 13, "Ga 4p": 9, "Al 3p": 6, "the rest": 28}}, "structure": {"cell": {"a": 3.729, "b": 17.856, "c": 12.011}, "sites": [["Sr", "4a", 0, 0.1155, 0], ["Sr", "4a", 0, 0.1249, 0.3768], ["Ga", "4a", 0, 0.4378, 0.232], ["Al", "4a", 0, 0.2247, 0.6558], ["S", "4a", 0, 0.045, 0.6249], ["S", "4a", 0, 0.2848, 0.0244], ["S", "4a", 0, 0.3125, 0.2875], ["S", "4a", 0, 0.3494, 0.6849], ["S", "4a", 0, 0.4955, 0.3961]], "relaxed_in": "r²SCAN", "starting_structure": "a calculated one from the Alexandria database"}, "ground_state": {"method": "r²SCAN", "program": "our DFT code", "energy_above_hull_meV_per_atom": 82, "magnetic_order": "none"}, "notes_on_the_results": {"notes": ["Part of Ga 4p lies far down, among the s bands, which pull its lower mark down to −12.5 eV, and can pull its centre too, which comes out at −6.13 eV, so neither is given as a value.", "Part of Al 3p lies far down, among the s bands, which pull its lower mark down to −12.6 eV, and can pull its centre too, which comes out at −6.27 eV, so neither is given as a value."]}, "run_times": {"this_property": ["Our DFT code, r²SCAN single point with density of states, 2 runs (18 atoms, 147 k-points, 1,125-point k-mesh for the density of states): 1.7 to 2.3 min each on 16 vCPUs (AMD EPYC).", "Of these, the runs added for the analysis of the shells (methods run: r²SCAN) used 37 vCPU-minutes.", "Of these, the runs added for the analysis of the band edges (methods run: r²SCAN) used 27 vCPU-minutes.", "A calculation may also rest on runs that weren't added for it."]}}